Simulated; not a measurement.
{"title": "CH₃* + H* → CH₄(g), at neighbouring atoms of two dimers in one row (Si–CH₃ and Ge–H) on Si(001)-2×1", "sort": "recombinative desorption", "process": "epitaxy on Si from the vapour, or its doping, pretreatment or contamination", "equation": "CH₃* + H* → CH₄(g)", "surface": "Si(001)-2×1: rows of dimers, eight to a cell. It is clean but for the reacting site. The site is neighbouring atoms of two dimers in one row (Si and Ge), of which the first bears CH₃ and the second H. In the equation, * marks a group on the surface.", "series": [{"series": "recombinative desorption, as the reaction changes (crystal: Si; face: (001)-2×1; cover of the other sites: none; site: neighbouring atoms of two dimers in one row; site's atoms: Si and Ge)", "what_changes": "the reaction", "here": "CH₃* + H* → CH₄(g), at neighbouring atoms of two dimers in one row (Si–CH₃ and Ge–H)"}, {"series": "recombinative desorption, as the site's atoms change (reaction: CH₃* + H* → CH₄(g); crystal: Si; face: (001)-2×1; cover of the other sites: none; site: neighbouring atoms of two dimers in one row)", "what_changes": "the site's atoms", "here": "at neighbouring atoms of two dimers in one row (Si–CH₃ and Ge–H)"}, {"series": "recombinative desorption, as the site changes (reaction: CH₃* + H* → CH₄(g); crystal: Si; face: (001)-2×1; cover of the other sites: none; site's atoms: Si and Ge)", "what_changes": "the site", "here": "at neighbouring atoms of two dimers in one row (Si–CH₃ and Ge–H)"}, {"series": "recombinative desorption, as the cover of the other sites changes (reaction: CH₃* + H* → CH₄(g); crystal: Si; face: (001)-2×1; at neighbouring atoms of two dimers in one row (Si–CH₃ and Ge–H))", "what_changes": "the cover of the other sites", "here": "none"}], "method": {"slab": "The slab has 7 atomic layers, and was built at the bulk's r²SCAN+rVV10 lattice constants. Its lowest two layers are held, as is the underside's ending of H. The top's reconstruction and cover were chosen, and weren't tested against others. For this record DFT relaxed all but the 64 held atoms of the slab's 149 (GeSi₁₁₁CH₃₆), in a periodic cell of 15.37 by 15.37 Å at 90° (2.36 nm²) that is 25 Å high.", "dft": "Plane-wave PAW DFT in our DFT code, with a cutoff of 510 eV (around which the plane waves fade out), the single k-point (0.25, 0.25), Gaussian smearing of 0.02 eV and a dipole correction. Each gas is one molecule in a box, at the same cutoff. Structures were converged on r²SCAN+rVV10's own forces, to 0.03 eV/Å unless a doubt says otherwise, by our optimiser, in which a learned potential only chooses the next point. Each energy is then a single point with a search for lower electronic states, magnetic ones included. The values in HSE06-D3(BJ), rev-vdW-DF2 and RPBE are such single points on r²SCAN+rVV10's structures, and not those methods' own minima or saddles. RPBE has no dispersion term, so can put a state that dispersion binds, as it does a large adsorbed molecule, far too high.", "search": "Paths were searched with the potential PET-MAD (PET-MAD-S 1.6, learned from r²SCAN without spin), with D3(BJ) added. From 1 choice of reacting atoms it relaxed 95 poses with the bonds half made, tried to climb from 1 of them to saddles, and drove the bonds from 10 other starts, and found 9 paths, repeats included. One of the lowest paths was then tried in DFT. Each saddle has a negative curvature in DFT, and was followed down on both sides. A lower path, or another reaction altogether, may exist.", "zero_point_terms": "They are harmonic, from the vibrations of 12 atoms at and around the reacting bonds, with all the others held. Each is for r²SCAN+rVV10's own states, and needn't suit a method whose value is between others."}, "known_errors": ["This sort of step missed our check against measurements. Against 6 measured barriers to the desorption of H₂ from Si, Ge and diamond, and of HCl and HBr from Ge, with zero-point terms added and the lowest of our mechanisms for each, r²SCAN+rVV10 was off by 0.33 eV on average (15% of their mean size), and too high in 4. On the same structures the error was 0.34 eV (15%) in HSE06-D3(BJ), 0.43 eV (19%) in rev-vdW-DF2, 0.49 eV (21%) in RPBE. Of 8 differences over 0.3 eV between those cases, r²SCAN+rVV10 had the right sign in 8, and was off by 0.63 eV (39%) on average. Most of the references rest on desorption peaks with an assumed prefactor, and are uncertain by about 15%. The largest misses, on diamond, are each for one mechanism. ", "In 94 random steps of this kind, a second search with two to four times the tries found a path more than 0.1 eV lower, or one with no barrier, in 6, where barriers averaged 1.0 eV. Six slower ones hadn't ended, and neither search can find a mechanism that wasn't among its routes.", "On our structures, mostly of non-metals, VASP's single points repeated 133 of r²SCAN+rVV10's barriers to 0.008 eV on average (1% of their mean size), and 159 reaction energies to 0.012 eV (1%). A finer k-mesh moved such values by under 0.01 eV on average (under 1%), and by 0.17 eV at most.", "Energies are electronic ones, extrapolated to no smearing, with no zero-point, thermal or entropy terms and no spin–orbit coupling. They hold for this slab and coverage, and the slab's size wasn't varied for this case."], "reacting_bonds": {"site_and_mechanism": "the two groups join and leave", "bonds_to_form": ["C146–H145"], "bonds_to_break": ["Si11–C146", "Ge15–H145"]}, "outcome": "One saddle was found on the path.", "values": [{"quantity": "barrier", "definition": "The energy of the saddle less that of the surface before the step.", "eV": {"r²SCAN+rVV10": 2.59, "HSE06-D3(BJ)": 2.59, "rev-vdW-DF2": 2.18, "RPBE": 2.26}, "agreement": "The slab's 3 methods with dispersion span 0.41 eV, or 16% of r²SCAN+rVV10's value.", "zero_point_term_to_add_eV": {"r²SCAN+rVV10": -0.11}}, {"quantity": "reverse barrier", "definition": "The energy of the saddle less that of the path's end.", "eV": {"r²SCAN+rVV10": 1.43, "HSE06-D3(BJ)": 1.59, "rev-vdW-DF2": 1.5, "RPBE": 1.69}, "agreement": "The slab's 3 methods with dispersion span 0.16 eV, or 11% of r²SCAN+rVV10's value.", "zero_point_term_to_add_eV": {"r²SCAN+rVV10": -0.14}}, {"quantity": "reaction energy", "definition": "The energy of the products apart less that of the surface before the step. It's negative where the step releases energy. The surface after is the lowest of 3 relaxed forms.", "eV": {"r²SCAN+rVV10": 1.32, "HSE06-D3(BJ)": 1.23, "rev-vdW-DF2": 0.84, "RPBE": 0.49}, "agreement": "The slab's 3 methods with dispersion agree on the sign, and span 0.48 eV, or 36% of r²SCAN+rVV10's value. RPBE, without dispersion, has the same sign as r²SCAN+rVV10.", "zero_point_term_to_add_eV": {"r²SCAN+rVV10": 0.01}}, {"quantity": "reaction energy before anything leaves", "definition": "The energy of the path's end less that of the surface before the step.", "eV": {"r²SCAN+rVV10": 1.15, "HSE06-D3(BJ)": 1.01, "rev-vdW-DF2": 0.68, "RPBE": 0.57}, "agreement": "The slab's 3 methods with dispersion agree on the sign, and span 0.47 eV, or 41% of r²SCAN+rVV10's value. RPBE, without dispersion, has the same sign as r²SCAN+rVV10.", "zero_point_term_to_add_eV": {"r²SCAN+rVV10": 0.03}}, {"quantity": "desorption energy of what leaves", "definition": "The energy of the products apart less that of the path's end. It includes the surface's relaxation afterwards, and no barrier to it was searched for.", "eV": {"r²SCAN+rVV10": 0.16, "HSE06-D3(BJ)": 0.23, "rev-vdW-DF2": 0.16, "RPBE": -0.08}, "agreement": "The slab's 3 methods with dispersion agree on the sign, and span 0.07 eV, or 44% of r²SCAN+rVV10's value. RPBE, without dispersion, has the opposite sign to r²SCAN+rVV10.", "zero_point_term_to_add_eV": {"r²SCAN+rVV10": -0.02}}], "rate_constants": {"about": "log₁₀ of rates in s⁻¹ over one saddle at one site, by harmonic transition-state theory. Each takes its method's energies, and r²SCAN+rVV10's quantum vibrations of the atoms that the zero-point terms cover, with those under 50 cm⁻¹ raised to that. The spread is that of the methods with dispersion. It isn't the whole error, since tunnelling, other paths, anharmonic motion and the other atoms' entropy are left out. None is given where a barrier is too low for the theory, or from a molecule that the method binds by under 3kT. They haven't been checked against measurements, and aren't rates of growth or etching.", "tables": [{"of": "From the surface before the step over the saddle.", "rates": [{"celsius": 400, "log10_per_second": {"r²SCAN+rVV10": -5.8, "HSE06-D3(BJ)": -5.8, "rev-vdW-DF2": -2.7, "RPBE": -3.3}, "spread_in_decades": 3.1}, {"celsius": 600, "log10_per_second": {"r²SCAN+rVV10": -1.5, "HSE06-D3(BJ)": -1.5, "rev-vdW-DF2": 0.9, "RPBE": 0.4}, "spread_in_decades": 2.4}, {"celsius": 800, "log10_per_second": {"r²SCAN+rVV10": 1.3, "HSE06-D3(BJ)": 1.2, "rev-vdW-DF2": 3.2, "RPBE": 2.8}, "spread_in_decades": 2.0}, {"celsius": 1000, "log10_per_second": {"r²SCAN+rVV10": 3.1, "HSE06-D3(BJ)": 3.1, "rev-vdW-DF2": 4.7, "RPBE": 4.4}, "spread_in_decades": 1.6}]}, {"of": "Backwards from the path's end over the saddle. The molecule can desorb instead, so this doesn't rank gases by how readily they react.", "rates": [{"celsius": 400, "log10_per_second": {"r²SCAN+rVV10": null, "HSE06-D3(BJ)": -0.7, "rev-vdW-DF2": null, "RPBE": null}}]}]}, "notes": ["HSE06-D3(BJ)'s values are less sure, since the program warned of the surface before the step, the saddle, the path's end and the surface after the step (dispersion reference change)."], "states": {"about": "All of these are r²SCAN+rVV10's, unless a key names another method. An atom's number is its place in the cell, and a bonded neighbour is any atom within about 1.3 times the sum of the covalent radii, which at a saddle can be a mere contact. Energies count from the surface before the step, with any arriving gas far away. An imaginary wavenumber is from DFT's curvature along a direction that the optimiser's model gave, so its size is a lower limit. Stiff vibrations are the harmonic ones above 1300 cm⁻¹, of the atoms around the reacting bonds alone. Bader's charges are left out where their basins were doubtful, and on a slab with covalent bonds between like atoms, where their signs can mislead. Löwdin's are on another scale, and are too positive by the electrons that their orbitals miss, as their mean shows. Atoms' moments are Hirshfeld's. A slab's gap and edges are those of the whole thin slab at its k-points, surface states and underside included, so they aren't the material's own. Those points omit Γ, so they can overstate even the slab's gap, and serve only to compare states. Where a molecule has no bound empty level, its LUMO is a state of its box. The dipole is the whole cell's, and is positive where its positive end is on top.", "in_order": [{"state": "the surface before the step", "is": "a minimum", "energy_eV": 0.0, "lengths_Å": {"C146–H145": 3.91, "Si11–C146": 1.88, "Ge15–H145": 1.53}, "stiff_vibrations_per_cm": [1440, 1442, 2067, 3014, 3099, 3110], "bonded_neighbours_Å": {"Si11": "C146 1.88, Si27 2.35, Si23 2.36, Si12 2.41", "Ge15": "H145 1.53, Si31 2.40, Si27 2.40, Si16 2.44", "H145": "Ge15 1.53", "C146": "H148 1.09, H147 1.09, H149 1.09, Si11 1.88"}, "loewdin_charges_e": {"Si11": 0.38, "Ge15": 0.04, "H145": -0.01, "C146": -0.72, "mean of all atoms": 0.04}, "moments_muB": {"cell": 0.0, "Si16": -0.57, "Si12": 0.55}, "gap_eV": {"r²SCAN+rVV10": 0.57, "HSE06-D3(BJ)": 0.93}, "band_edges_from_the_vacuum_eV": {"r²SCAN+rVV10": {"highest_filled": -5.13, "lowest_empty": -4.56}, "HSE06-D3(BJ)": {"highest_filled": -5.28, "lowest_empty": -4.35}}, "dipole_e_Å": -0.1}, {"state": "the path's start", "is": "a minimum", "energy_eV": 0.0, "lengths_Å": {"C146–H145": 3.91, "Si11–C146": 1.88, "Ge15–H145": 1.53}}, {"state": "the saddle", "is": "a saddle", "energy_eV": 2.59, "lengths_Å": {"C146–H145": 1.44, "Si11–C146": 2.08, "Ge15–H145": 1.89}, "angles_deg": {"Si11–C146–H145": 81, "Ge15–H145–C146": 171}, "imaginary_wavenumber_per_cm": 1284, "stiff_vibrations_per_cm": [1319, 1422, 1442, 2798, 3036, 3120], "bonded_neighbours_Å": {"Si11": "C146 2.08, Si27 2.33, Si23 2.40, Si12 2.43", "Ge15": "H145 1.89, Si27 2.41, Si16 2.42, Si31 2.46", "H145": "Ge15 1.89", "C146": "H147 1.09, H149 1.09, H148 1.12, Si11 2.08"}, "loewdin_charges_e": {"Si11": 0.32, "Ge15": -0.18, "H145": 0.17, "C146": -0.71, "mean of all atoms": 0.04}, "gap_eV": {"r²SCAN+rVV10": 0.55, "HSE06-D3(BJ)": 0.91}, "dipole_e_Å": -0.01}, {"state": "the path's end", "is": "a minimum", "energy_eV": 1.15, "lengths_Å": {"C146–H145": 1.09, "Si11–C146": 3.28, "Ge15–H145": 3.41}, "stiff_vibrations_per_cm": [1319, 1335, 1546, 1553, 3003, 3101, 3119, 3149], "bonded_neighbours_Å": {"Si11": "Si27 2.33, Si23 2.33, Si12 2.35", "Ge15": "Si16 2.45, Si27 2.47, Si31 2.47", "H145": "C146 1.09", "C146": "H149 1.09, H147 1.09, H145 1.09, H148 1.09"}, "loewdin_charges_e": {"Si11": 0.26, "Ge15": -0.17, "H145": 0.19, "C146": -0.63, "mean of all atoms": 0.04}, "gap_eV": {"r²SCAN+rVV10": 0.61, "HSE06-D3(BJ)": 0.98}, "dipole_e_Å": -0.23}, {"state": "the surface after the step", "is": "a minimum", "bonded_neighbours_Å": {"Si11": "Si27 2.32, Si23 2.33, Si12 2.34", "Ge15": "Si16 2.45, Si31 2.47, Si27 2.47"}, "loewdin_charges_e": {"Si11": 0.24, "Ge15": -0.16, "mean of all atoms": 0.04}, "gap_eV": {"r²SCAN+rVV10": 0.59, "HSE06-D3(BJ)": 0.97}, "band_edges_from_the_vacuum_eV": {"r²SCAN+rVV10": {"highest_filled": -5.33, "lowest_empty": -4.74}, "HSE06-D3(BJ)": {"highest_filled": -5.49, "lowest_empty": -4.53}}, "dipole_e_Å": -0.3}, {"state": "the leaving gas", "is": "a molecule of CH₄", "lengths_Å": {"C146–H145": 1.09}, "bonded_neighbours_Å": {"H145": "C146 1.09", "C146": "H148 1.09, H145 1.09, H147 1.09, H149 1.09"}, "loewdin_charges_e": {"H145": 0.21, "C146": -0.65, "mean of all atoms": 0.04}, "homo_lumo_gap_eV": {"r²SCAN+rVV10": 9.73, "HSE06-D3(BJ)": 10.18}}]}, "structures": {"about": "Positions in Å of the reacting groups and the atoms that hold them, with the vacuum along +z. The slab is periodic in its plane, so two bonded atoms may be printed a cell apart. The minima and saddles are r²SCAN+rVV10's.", "the path's start": "Si11 8.34 7.66 15.03; Si12 10.74 7.69 14.93; Ge15 8.42 11.52 15.02; Si16 10.86 11.55 14.94; Si23 7.81 5.72 13.80; Si27 7.78 9.57 13.78; Si31 7.78 13.45 13.75; H145 7.86 11.57 16.45; C146 7.66 7.68 16.78; H147 6.57 7.74 16.76; H148 7.94 6.76 17.30; H149 8.05 8.52 17.35", "the saddle": "Si11 8.52 7.86 14.88; Si12 10.91 7.74 15.31; Ge15 8.33 11.33 15.19; Si16 10.64 11.48 14.52; Si23 7.81 5.79 13.90; Si27 7.84 9.65 13.54; Si31 7.74 13.33 13.87; H145 8.03 9.75 16.17; C146 7.73 8.45 16.72; H147 6.67 8.70 16.82; H148 7.74 7.34 16.82; H149 8.31 8.73 17.60", "the path's end": "Si11 8.67 7.69 14.54; Si12 10.90 7.69 15.27; Ge15 8.27 11.52 15.40; Si16 10.57 11.53 14.56; Si23 7.79 5.66 13.79; Si27 7.78 9.71 13.80; Si31 7.78 13.35 13.81; H145 7.55 8.59 16.98; C146 7.21 7.68 17.48; H147 6.13 7.71 17.56; H148 7.50 6.78 16.92; H149 7.67 7.63 18.47"}, "run_times": ["relaxations with the learned potential PET-MAD and D3(BJ) (149 atoms): 59 s on 8 vCPUs (Intel Xeon).", "r²SCAN+rVV10 relaxation in our DFT code, with the learned potential PET-MAD choosing the steps, 10 runs (144 to 149 atoms): 102 to 607 s each on 16 vCPUs (AMD EPYC, Intel Xeon).", "r²SCAN+rVV10 single point in our DFT code, with a search for lower electronic states, 13 runs (144 to 149 atoms): 202 to 702 s each on 16 vCPUs (AMD EPYC, Intel Xeon).", "search for the step's paths with the learned potential PET-MAD and D3(BJ) (149 atoms): 1,646 s on 16 vCPUs (AMD EPYC).", "r²SCAN+rVV10 search for saddles and their ends in our DFT code, with the learned potential PET-MAD choosing the steps (149 atoms): 2,070 s on 16 vCPUs (AMD EPYC).", "r²SCAN+rVV10 relaxation of a molecule in our DFT code, with the learned potential PET-MAD choosing the steps (5 atoms): 16 s on 8 vCPUs (AMD EPYC).", "r²SCAN+rVV10 single point of a molecule in our DFT code, with a search for lower electronic states (5 atoms): 26 s on 8 vCPUs (AMD EPYC).", "rev-vdW-DF2 single point of a molecule in our DFT code, with a search for lower electronic states (5 atoms): 15 s on 8 vCPUs (AMD EPYC).", "RPBE single point of a molecule in our DFT code, with a search for lower electronic states (5 atoms): 9 s on 8 vCPUs (AMD EPYC).", "HSE06-D3(BJ) single point of a molecule in our DFT code, with a search for lower electronic states (5 atoms): 20 s on 8 vCPUs (AMD EPYC).", "rev-vdW-DF2 single point in our DFT code, with a search for lower electronic states (149 atoms): 174 s on 16 vCPUs (AMD EPYC).", "RPBE single point in our DFT code, with a search for lower electronic states (149 atoms): 130 s on 16 vCPUs (AMD EPYC).", "HSE06-D3(BJ) single point in our DFT code, with a search for lower electronic states (149 atoms): 25 s on one H200.", "rev-vdW-DF2 single points on 3 structures in our DFT code, with a search for lower electronic states (149 atoms): 301 s on 16 vCPUs (AMD EPYC).", "RPBE single points on 3 structures in our DFT code, with a search for lower electronic states (149 atoms): 238 s on 16 vCPUs (Intel Xeon).", "HSE06-D3(BJ) single points on 3 structures in our DFT code, with a search for lower electronic states (149 atoms): 63 s on one H200.", "r²SCAN+rVV10 force constants by finite differences in our DFT code, 4 runs (144 to 149 atoms): 709 to 3,927 s each on 16 vCPUs (AMD EPYC, Intel Xeon).", "r²SCAN+rVV10 force constants by finite differences in our DFT code (5 atoms): 84 s on 8 vCPUs (AMD EPYC)."]}